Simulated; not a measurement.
{"formula": "LiBi3O4I2", "space_group": "Amm2", "property": "electric field gradients and quadrupole couplings", "method": {"name": "r²SCAN", "program": "dft", "known_error": "In our tests on 74 crystals, 83 quadrupole couplings of various elements lay typically 10% from the measured ones, and within 25% four times in five, though small ones can be far off."}, "notes": ["The gradients are for atoms at rest. Vzz is the tensor's principal value of largest size. A coupling is the size of eQVzz/h, for the isotope's tabulated quadrupole moment Q (Stone, IAEA, INDC(NDS)-0833, 2021, and for Bi arXiv:2503.19488). A site's number counts its element's sites in the structure's order. The gradients are calculated with harder PAW data than usual, which can change the gradients at elements other than Bi by about a tenth.", "Spin–orbit coupling is left out, which can move the gradients at and beside Bi and I. In our tests it moved some heavy elements' by next to nothing, and Bi's in Bi₂Se₃ by over half.", "The remaining notes are on the crystal's structure and ground state.", "With spin–orbit coupling a gap in r²SCAN is usually too narrow, so it needn't be nearer the real one than the gap without."], "caution": "Some of these results are doubtful; see the notes after them.", "values": {"sites": {"Li": {"Vzz_1e21_V_per_m2": 0.28, "asymmetry": 0.02, "isotope": "7Li", "quadrupole_coupling_size_MHz": 0.269, "highest_NQR_line_MHz": 0.134}, "Bi1": {"Vzz_1e21_V_per_m2": -16.1, "asymmetry": 0.36, "Vzz_axis": "along c", "isotope": "209Bi", "quadrupole_coupling_size_MHz": 164, "highest_NQR_line_MHz": 27.1}, "Bi2": {"Vzz_1e21_V_per_m2": -28.7, "asymmetry": 0.07, "Vzz_axis": "along c", "isotope": "209Bi", "quadrupole_coupling_size_MHz": 293, "highest_NQR_line_MHz": 48.7}, "Bi3": {"Vzz_1e21_V_per_m2": -18.1, "asymmetry": 0.38, "Vzz_axis": "along c", "isotope": "209Bi", "quadrupole_coupling_size_MHz": 185, "highest_NQR_line_MHz": 30.5}, "O": {"Vzz_1e21_V_per_m2": -5.67, "asymmetry": 0.26, "isotope": "17O", "quadrupole_coupling_size_MHz": 3.51, "highest_NQR_line_MHz": 1.04}, "I1": {"Vzz_1e21_V_per_m2": 11.0, "asymmetry": 0.8, "isotope": "127I", "quadrupole_coupling_size_MHz": 182, "highest_NQR_line_MHz": 49.9}, "I2": {"Vzz_1e21_V_per_m2": -10.1, "asymmetry": 0.91, "isotope": "127I", "quadrupole_coupling_size_MHz": 167, "highest_NQR_line_MHz": 45.0}}}, "structure": {"cell": {"a": 5.593, "b": 5.601, "c": 13.442}, "sites": [["Li", "2a", 0, 0, 0], ["Bi", "2a", 0, 0, 0.3727], ["Bi", "2b", 0.5, 0, 0.5403], ["Bi", "2b", 0.5, 0, 0.8749], ["O", "8f", 0.2536, 0.2456, 0.456], ["I", "2a", 0, 0, 0.7148], ["I", "2b", 0.5, 0, 0.2056]], "relaxed_in": "r²SCAN", "starting_structure": "a calculated one from the Materials Project"}, "ground_state": {"method": "r²SCAN", "program": "dft", "energy_above_hull_meV_per_atom": 0, "magnetic_order": "none"}, "notes_on_the_results": {"notes": ["By Löwdin's projections, Bi1's p orbital along the axis of Vzz holds 0.66 electrons, and the two across it 0.57 each on average; Bi2's p orbital along the axis of Vzz holds 0.69 electrons, and the two across it 0.54 each on average; Bi3's p orbital along the axis of Vzz holds 0.67 electrons, and the two across it 0.56 each on average. These counts move charge from anions to cations, so they compare only between sites with like neighbours, and to about 0.03 electron. In our tests an imbalance of under 0.2 electron followed the gradient poorly.", "Where the asymmetry is near 1, Vzz's sign and axis say little.", "The remaining notes are on the crystal's structure and ground state.", "The competing phase LiI in space group P6_3mc has its ions in tetrahedra, and isn't the usual form, which is rock salt.", "Without spin–orbit coupling, a wide gap in r²SCAN of an oxide of Bi is typically within about 10% of the measured edge of absorption."]}, "run_times": {"this_property": ["r²SCAN single point with electric field gradients (10 atoms, 200 k-points, 800 eV cutoff): 84 s on 4 vCPUs (Intel Xeon).", "r²SCAN single point (10 atoms, 200 k-points): 59 s on 4 vCPUs (Intel Xeon).", "Together these used 9.5 vCPU-minutes."]}}